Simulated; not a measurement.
{"formula": "NiSnF4", "space_group": "C2/c", "property": "magnetic ground state among collinear orders", "method": {"name": "r²SCAN+U (U = 2.4 eV on Ni)", "program": "dft", "known_error": "On oxides and halides with a U in our tests, it told rightly whether a magnet has a net moment or is an antiferromagnet in 158 of 184, missed measured ordered moments by 0.3 μB on average, and gave an order to 10 of 11 that really have none. Its competing phases and elements may have used any of our builds. Put on one zero, their energies agreed within 0.13 meV per atom in nine of ten, but about one magnetic run in fifty ended in another state."}, "notes": ["The moments are spins alone, and a site's is that within a sphere whose radius is about 0.4 of its atom's shortest bond.", "A label such as F1 counts that element's sites, in the structure's order.", "The values with spin–orbit coupling rest on a further run, with no atom moved and the spins started along c. All the others leave it out.", "In our tests on five chlorides and bromides, the gap in r²SCAN with a U was up to 1.5 eV too narrow. We have tested no fluoride, whose gap may be several eV too narrow."], "caution": "Some of these results are doubtful; see the notes after them.", "values": {"magnetic_order": "antiferromagnetic", "kind_of_order_is_decided_in_this_method": false, "net_moment_μB_per_formula_unit": 0.0, "site_moments_μB": {"Ni": [1.74, -1.74], "F1": [0.06, -0.06]}, "with_spin_orbit": {"sizes_of_spin_moments_μB": {"Ni": 1.74}}, "without_it_on_the_same_k_points": {"sizes_of_spin_moments_μB": {"Ni": 1.74}}, "list_of_orders": [{"order": "the ground state's order (spins opposed in none of the Ni–Ni pairs at 2.95 Å and half at 6.07 Å)", "energy_meV_per_magnetic_atom": -0.4}, {"order": "spins opposed in none of the Ni–Ni pairs at 2.95 Å and all at 6.07 Å", "energy_meV_per_magnetic_atom": -0.2}, {"order": "parallel spins", "energy_meV_per_magnetic_atom": 0}, {"order": "spins opposed in half of the Ni–Ni pairs at 2.95 Å and half at 6.07 Å", "energy_meV_per_magnetic_atom": 1.1}, {"order": "spins opposed in all of the Ni–Ni pairs at 2.95 Å and none at 6.07 Å", "energy_meV_per_magnetic_atom": 2.4}]}, "structure": {"cell": {"a": 6.77, "b": 10.074, "c": 5.892, "beta": 109.81}, "sites": [["Ni", "4e", 0, -0.0063, 0.25], ["Sn", "4e", 0, 0.6248, 0.25], ["F", "8f", 0.0255, 0.1315, 0.0197], ["F", "8f", 0.1805, 0.5248, 0.6394]], "relaxed_in": "r²SCAN+U (U = 2.4 eV on Ni)", "starting_structure": "a calculated one from the Alexandria database"}, "ground_state": {"method": "r²SCAN+U", "program": "dft", "energy_above_hull_meV_per_atom": 80}, "notes_on_the_results": {"notes": ["By their coarse meshes of k-points, the list's energies can be several meV off.", "The crystal's relaxation moved far from the starting structure.", "Another structure of this formula, one from Alexandria in space group P-1, lies 58 meV per atom below the crystal.", "The magnetic order is undecided, since the lowest states are too close to rank with confidence. One of them has a net moment of 2.0 μB per formula unit, and the values are for another. Spins are parallel out to 5.89 Å, and opposed in half of the Ni–Ni pairs at 6.07 Å and in half at 6.12 Å. The spins form alternating (110) layers, 5.4 Å apart.", "This is the lowest state found from 22 collinear starts. The list's distances and energies, per Ni, are from rougher runs with fewer k-points, on one structure close to the final one. With the two compared states relaxed and with the full k-points, this state lies 0.4 meV per Ni below parallel spins. In the rougher runs, an opposed order at +2.4 meV per Ni has a gap in r²SCAN+U that is 0.09 eV wider than parallel spins'. The list leaves out further states, from +2.6 up."]}}